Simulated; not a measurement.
{"formula": "Ba3Ga2SnO8", "space_group": "P-3m1", "property": "refractive index and optical absorption", "method": {"name": "r²SCAN by independent particles, moved to HSE06's gap, without excitons, local fields, phonons or spin–orbit coupling", "program": "dft", "known_error": "In our tests on 54 crystals with direct gaps over 1.2 eV, it missed the refractive index measured below the gap by 3% on average, while Abbe numbers were about a quarter too high, and absorption near the edge was often only half the measured."}, "notes": ["The onsets share the error of HSE06's gap. In our tests on 31 oxides and halides of Zn, Cd, Ga, In, Ge, Sn or Sb, HSE06's gap was nearly always narrower than the measured one, by 0.55 eV on average.", "The remaining notes are on the crystal's structure and ground state.", "The gap in r²SCAN is typically 20 to 30% too narrow, by our tests."], "structure": {"cell": {"a": 5.79, "c": 7.445}, "sites": [["Ba", "1a", 0, 0, 0], ["Ba", "2d", "1/3", "2/3", 0.3334], ["Ga", "2d", "1/3", "2/3", 0.7732], ["Sn", "1b", 0, 0, 0.5], ["O", "2d", "1/3", "2/3", 0.0101], ["O", "6i", 0.1638, 0.8362, 0.6682]], "relaxed_in": "r²SCAN", "starting_structure": "a calculated one from the Alexandria database"}, "values": {"refractive_index_at_long_wavelengths": 1.9, "electronic_permittivity": 3.6, "refractive_index_at_589_nm": 1.93, "refractive_index_at_589_nm_by_polarisation": {"across c": 1.91, "along c": 1.99}, "birefringence_at_long_wavelengths": 0.075, "birefringence_at_589_nm": 0.08, "abbe_number": 35, "onset_of_direct_absorption_at_1_per_μm_eV": 4.09, "onset_above_band_gap_eV": 0.15, "onset_of_direct_absorption_at_10_per_μm_eV": 5.15, "direct_absorption_at_589_nm_per_μm": 0, "efficiency_of_an_ideal_solar_cell_0.5_μm_thick_by_direct_absorption_percent": 0.0}, "ground_state": {"method": "r²SCAN", "program": "dft", "energy_above_hull_meV_per_atom": 66, "magnetic_order": "none"}, "notes_on_the_results": {"notes": ["Every transition is moved up by 0.95 eV, which makes the least direct gap 4.03 eV, as in HSE06. The band gap in HSE06 is 3.94 eV, and without phonons nothing is absorbed between the two.", "The transition across r²SCAN's least direct gap, at Γ, is allowed: its Kane energy 2|p|²/m is 1.28 eV, as a mean over polarisations (1.9 across c and 0.00 along c). That is summed over the 2 transitions within about 0.03 eV of the lowest.", "Some polarisation reaches 1 per μm at 4.06 eV, and at 4.70 eV all of them do, a spread of 0.64 eV. By axis, it is first reached at 4.06 eV across c and 4.70 eV along c.", "Up to 11 eV, the mean ε₂, smoothed by 0.1 eV, has peaks of 4.4 at 7.7 eV and 3.7 at 9.3 eV."]}, "run_times": {"this_property": ["HSE06 single point with band energies (14 atoms, 36 k-points, bands at 3 k-points): 19 s on 16 vCPUs (AMD EPYC).", "r²SCAN single point with independent-particle optics (14 atoms, 100 k-points, 120 bands, k·p interpolation between the k-points): 37 s on 4 vCPUs (AMD EPYC).", "r²SCAN single point with independent-particle optics (14 atoms, 100 k-points, 1 k-point for the optics, 39 empty bands): 14 s on 4 vCPUs (AMD EPYC).", "Together these used 8.5 vCPU-minutes."]}}